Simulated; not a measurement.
{"formula": "CrSbS2", "space_group": "R-3m", "property": "Mössbauer parameters", "of": {"nucleus": "121Sb"}, "method": {"name": "r²SCAN", "program": "dft", "known_error": "In our tests its isomer shifts missed 16 measured ones by 0.5 mm/s on average, and its quadrupole couplings missed 83 measured ones of various elements, three of them Sb's, by 10% in the median."}, "notes": ["The parameters are for atoms at rest. Velocities are for the γ ray of 37.13 keV. The coupling is eQVzz, for the ground level's tabulated quadrupole moment Q of −543 mb (Stone, IAEA, INDC(NDS)-0833, 2021).", "The hyperfine field rests on the calculated magnetic order, leaves out its orbital and dipolar parts, and isn't given as a value. At Sb in Pd₂MnSb it was 15% too large (Phys. Rev. C 13, OSTI 7362589).", "The isomer shift is against InSb, from the density at the nucleus by a straight line that is fitted to the measured shifts of 16 sites. In our tests that line put InSb itself at +0.47 mm/s, and not at zero. How well it ranks similar crystals hasn't been tested.", "Spin–orbit coupling is left out, which can move the gradients at and beside Sb. In our tests it moved some heavy elements' by next to nothing, and Bi's in Bi₂Se₃ by over half.", "The gradients are those of the magnetic state, whose order, uneven filling of the orbitals or slight distortion can give a site a gradient or an asymmetry that the structure's symmetry forbids.", "The remaining notes are on the crystal's structure and ground state.", "Without a U, r²SCAN can turn an insulating sulfide or selenide with moments into a metal, as r²SCAN did GaV₄S₈ in our tests, though most such metals had no gap in HSE06 either.", "r²SCAN can give a metal moments that are too large, or that the real one lacks, and can choose the wrong order."], "structure": {"cell": {"a": 3.477, "c": 24.065}, "sites": [["Cr", "3a", 0, 0, 0], ["Sb", "3b", 0, 0, 0.5], ["S", "6c", 0, 0, 0.3871]], "relaxed_in": "r²SCAN", "starting_structure": "a calculated one from the Alexandria database"}, "values": {"sites": {"Sb": {"isomer_shift_mm_per_s": -5.49, "quadrupole_coupling_mm_per_s": -11.91, "Vzz_1e21_V_per_m2": 27.2, "asymmetry": 0, "Vzz_axis": "along c (towards a neighbouring S)", "contact_hyperfine_field_T": null}}}, "ground_state": {"method": "r²SCAN", "program": "dft", "energy_above_hull_meV_per_atom": 45, "magnetic_order": "antiferromagnetic"}, "notes_on_the_results": {"notes": ["At Sb the calculation gives a contact hyperfine field of zero.", "By Löwdin's projections, Sb's valence shell holds 1.91 s and 2.80 p electrons, of which the p orbital along the axis of Vzz holds 0.72 electrons, and the two across it 1.04 each on average. These counts move charge from anions to cations, so they compare only between sites with like neighbours, and to about 0.03 electron. In our tests such counts followed large changes of a gradient, but not always those of about 10%. In a few test crystals an s electron was worth about −19 mm/s of shift, and a p electron +1."]}, "run_times": {"this_property": ["r²SCAN single point with electric field gradients, 2 runs (8 atoms, spin-polarised): 30 s (1,323 k-points) and 67 s (2,704 k-points) on 16 vCPUs (AMD EPYC).", "r²SCAN single point (8 atoms, 1,600 k-points, spin-polarised): 44 s on 16 vCPUs (AMD EPYC).", "Together these used 38 vCPU-minutes."]}}